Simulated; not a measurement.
{"formula": "Y2PSe", "space_group": "Pmmn", "property": "relaxed structure and formation energy", "method": {"name": "r²SCAN", "program": "dft", "known_error": "On compounds other than oxides and halides in our tests, it missed measured formation enthalpies by 0.06 eV per atom and volumes by 1.6% on average. Its competing phases and elements may have used any of our builds. Put on one zero, their energies agreed within 0.13 meV per atom in nine of ten, but about one magnetic run in fifty ended in another state."}, "notes": ["A learned potential took the relaxation's first steps, and DFT finished it. No distortion of lower symmetry was looked for, except any that an order of spins or orbitals brings, so the crystal may be unstable against one.", "The hull is built from a list of measured and predicted phases of these elements, in the same method. Most of those were relaxed by a learned potential and then loosely by DFT, which in a few left the potential's cell as it was.", "In our tests the cohesive energies of 22 transition metals missed by 0.4 eV per atom on average, and a compound carries its elements' errors in proportion.", "The states at the Fermi level are averaged over about 0.1 eV.", "A label such as Y1 counts that element's sites, in the structure's order.", "The formation energy is relative to hcp Y (ferromagnetic in r²SCAN, unlike the real metal; the moments lower that metal by about 40 meV per Y atom), black P (measured enthalpies usually start from red P or else from white P, which lies higher) and trigonal Se."], "values": {"formation_energy_eV_per_atom": -2.038, "energy_above_hull_meV_per_atom": 10, "cohesive_energy_eV_per_atom": 5.58, "band_gap_eV": 0.0, "states_at_fermi_level_per_eV_per_atom": 0.27, "unenhanced_sommerfeld_coefficient_mJ_per_K2_per_mol_of_atoms": 0.64, "density_g_per_cm3": 5.09, "volume_Å3_per_atom": 23.45, "magnetic_order": "none", "dimensions_of_bonding": 3, "is_polar": false, "nearest_neighbours_Å": {"Y–P": 2.74, "Y–Se": 2.86}, "neighbours": {"Y1": "4 P (2 at 2.79 and 2 at 2.85 Å) and 2 Se at 2.98 Å [YP₄Se₂ octahedron, angles 85 to 93°]", "Y2": "2 P at 2.74 Å and 4 Se (2 at 2.86 and 2 at 2.97 Å) [YP₂Se₄ octahedron, angles 86 to 94°]", "P": "6 Y (2 at 2.74, 2 at 2.79 and 2 at 2.85 Å)", "Se": "6 Y (2 at 2.86, 2 at 2.97 and 2 at 2.98 Å)"}, "shortest_distances_of_other_pairs_Å": {"Y–Y": 3.79}, "lowest_mixture_of_other_formulas": [{"formula": "Y3PSe2", "space_group": "Immm", "share_of_atoms": 0.5, "formation_energy_eV_per_atom": -2.044, "structure_is_from": "Alexandria"}, {"formula": "Y3P2Se", "space_group": "P-3m1", "share_of_atoms": 0.5, "formation_energy_eV_per_atom": -2.01, "structure_is_from": "OQMD"}], "energy_above_that_mixture_meV_per_atom": -11}, "structure": {"origin_choice": 2, "cell": {"a": 4.029, "b": 5.705, "c": 8.162}, "sites": [["Y", "2a", 0.25, 0.25, 0.1107], ["Y", "2a", 0.25, 0.25, 0.6468], ["P", "2b", 0.25, 0.75, 0.125], ["Se", "2b", 0.25, 0.75, 0.6201]], "relaxed_in": "r²SCAN", "before_relaxation": {"source": "a calculated one from the Alexandria database", "space_group": "Pmmn", "origin_choice": 2, "cell": {"a": 4.033, "b": 5.715, "c": 8.182}, "sites": [["Y", "2a", 0.25, 0.25, 0.1108], ["Y", "2a", 0.25, 0.25, 0.6473], ["P", "2b", 0.25, 0.75, 0.1246], ["Se", "2b", 0.25, 0.75, 0.6201]]}}, "notes_on_the_results": {"notes": ["Through its 4 P and 2 Se, Y1 shares edges with 12 Y, and corners with 6 Y (Y–P/Se–Y 175 to 180°). Through its 2 P and 4 Se, Y2 shares edges with 12 Y, and corners with 6 Y (Y–P/Se–Y 171 to 180°).", "The crystal lies 10 meV per atom above another structure of this formula, one built by analogy with a form of Y₂PS, in space group R-3m. That structure has a formation energy of −2.048 eV per atom and 23.4 Å³ per atom, and is listed with 4 atoms in its primitive cell. On its own mesh of k-points, that structure's gap is zero in r²SCAN.", "No lower state came from starting with parallel spins."]}, "run_times": {"relaxation_and_ground_state": ["The learned potential PET-MAD, first guess at the structure, which DFT may not use (8 atoms): 9 s on 4 vCPUs (AMD EPYC).", "r²SCAN single point, 5 runs (8 atoms): from 6 s (180 k-points, light settings) to 14 s (48 k-points, spin-polarised) on 4 vCPUs (AMD EPYC), summing to 55 s.", "r²SCAN relaxation, 2 runs (8 atoms, 4 steps): 8 s (490 k-points) and 9 s (210 k-points) on 16 vCPUs (AMD EPYC).", "r²SCAN single point with band energies (8 atoms, 240 k-points, bands at 220 k-points): 8 s on 16 vCPUs (AMD EPYC).", "Together these used 11 vCPU-minutes."]}}